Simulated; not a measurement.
{"step": "RuO4* → RuO3* + O*", "covered_by": "H*, 8 in the cell, or 7.9 a nm²", "face": "Ru(0001)", "about": "Part of a network of reactions for the thermal atomic layer deposition of Ru on itself. The slab was cut from the crystal at rev-vdW-DF2's lattice (a = 2.711, c = 4.276 Å), and is 6.4 Å thick, with its lowest 50% of atoms held. In rev-vdW-DF2's tests of this slab with Cl, CO and an adatom, a finer k-mesh than the energies' moved an energy of adsorption by up to 0.01 eV (0.5%), a wider cell (where the site was the same) by 0.01 eV (0.6%), and more held layers by 0.07 eV (3.3%), where the percentages are of those energies' mean size.", "method": "Plane-wave PAW DFT in our DFT code. rev-vdW-DF2 made the structures and vibrations, from starts that learned potentials proposed, and r²SCAN+rVV10, optB88-vdW and RPBE are single points on those structures. optB88-vdW is close kin to rev-vdW-DF2, so their agreement shows little. RPBE has no dispersion, so it binds large fragments too weakly, to the slab and to each other. A star marks what is adsorbed. Energies are electronic, with no zero-point energy unless they say so. PET-MAD ran with D3 dispersion. The slab is Ru64, with its lowest 32 atoms held, in a cell of 1.02 nm² by 22.5 Å, with a dipole correction. Its k-mesh is 2×2 shifted for structures and 3×3 shifted for energies, which are extrapolated from a Gaussian smearing of 0.2 eV. Each energy had a search for lower electronic states. rev-vdW-DF2's also tested for a magnet, and the other methods have spin only where it found one. In a bond or a structure the slab's atoms are marked (s) and the layer's (l), and z is from the slab's highest atom under the layer alone. Atoms count as bonded within 1.22 times the sum of their covalent radii plus 0.1 Å, and hollows of different stacking aren't told apart. Wavenumbers are with the slab held still, so by the reduced mass the stretch of a bond to one of its atoms is too low, by up to about half where that atom is much the lighter. The layer is held still too, so the stretch of a heavy atom's bond to one of its light atoms can be several times too low. The layer's copies are spectators, and whatever the equation names is added to them. Every structure has that same count, which stay whole on the slab but are arranged anew, and its energy is taken against the layer alone, as its own search arranged it, which needn't be the lowest way. What is added can squeeze the spectators into the rest of a small cell, which can cost more than on a wide face at this coverage. Only a metal atom that is added, bare or in a complex, may bond to spectators, and not if one of its ligands is their like. Any other bond to one counts as another species, and so as another step. Whether such a layer would form, or last at a process's temperature, isn't tested here. Each reactant and product is at its lowest found, in a cell of its own with the whole layer. But RuO4* was sought by landing the free molecule, so a lower form may lie behind a barrier. A path may pass through such a form, and the values still count from the given one.", "the_layer_alone_in_rev-vdW-DF2": {"copies_by_their_bonds": {"H to 3 Ru": 8}}, "search": "The learned potential PET-MAD began 18 scans and 40 guesses with the bonds half made, tried tops in 64 further arrangements of the spectators, and refined the lowest. DFT tried 3 of its lowest paths, and a lower one may exist. Moves between sites, of the spectators too, are taken to be faster than the step.", "known_errors": ["Against 15 barriers of small molecules on Ru, Rh, Ir and NiAl, derived from measurements (three are those of functionals that match molecular beams, one of them RPBE), the mean absolute error was 0.41 eV (46% of the mean size) in rev-vdW-DF2, 0.50 (55%) in r²SCAN+rVV10, 0.35 (39%) in optB88-vdW and 0.16 (18%) in RPBE. On average rev-vdW-DF2 put the 7 from the gas 0.56 eV (77%) too low, the 5 splittings on the surface 0.29 eV (31%) too low and the 3 recombinations 0.28 eV (22%) too high. In rev-vdW-DF2, 29 differences between them of over 0.2 eV (0.87 on average) were 58% off, and 86% had the right sign. So rev-vdW-DF2 missed our pass mark (0.2 eV and 25%, with differences under 50% off and 85% right in sign). RPBE met it. Trends between faces are barely tested. No measured case had a halogen, a precursor or a large ligand, or was on Mo or a silicide.", "In all 26 whole reactions that were checked against tabulated enthalpies (of metal halides, carbonyls and RuO₄), all four methods put the way from the gaseous precursor to the film too far uphill, by a mean 1.6 to 1.9 eV a molecule (47% to 57% of the mean size). Their spread doesn't show this error, and how it's shared among the steps is unknown.", "That check is of clean faces. Among spectators only two values were checked, water's binding among O on Ru and CO's barrier to burning among O on Rh (with 0.44 of a layer, against the measured 0.5), and the mean absolute error was 0.18 eV (20% of the mean size) in rev-vdW-DF2, 0.33 (37%) in r²SCAN+rVV10, 0.18 (21%) in optB88-vdW and 0.27 (30%) in RPBE. These are too few for a pass.", "A lower arrangement may exist. A fragment that is no step's reactant has seldom had such a start.", "Of 161 random states and tops on covered faces, a search twice as long from another seed found one lower by over 0.1 eV for 29 (18%), by 1.12 eV at most, and only a higher one for 25. It found one for 1 of the 2 that had none.", "In 14 random cases with no spin in the narrower cells, VASP's r²SCAN+rVV10 gave the saddles' heights over their two ends within 0.008 eV of this program's on average (1.0% of their mean size), and 0.04 eV at worst."], "outcome": "On the lowest proposed path DFT found no saddle, and its start relaxed straight to the products. The top is no stationary point: DFT relaxed it with its reacting coordinates held where PET-MAD's path was highest, and with springs on any other bond within the adsorbate that was about to part.", "top_above_the_reactants_eV": {"covered": {"rev-vdW-DF2": -0.09, "r²SCAN+rVV10": -0.06, "optB88-vdW": -0.12, "RPBE": -0.23, "range": "0.17 eV, 136% of their mean size (0.06 eV without RPBE)"}, "clean": {"rev-vdW-DF2": 0.13, "r²SCAN+rVV10": 0.08, "optB88-vdW": 0.14, "RPBE": 0.22}}, "top_above_the_free_molecule_eV": {"covered": {"rev-vdW-DF2": -4.38, "r²SCAN+rVV10": -5.08, "optB88-vdW": -4.41, "RPBE": -2.57, "range": "2.51 eV, 61% of their mean size (0.70 eV without RPBE)", "signs": "agree"}, "clean": {"rev-vdW-DF2": -4.57, "r²SCAN+rVV10": -5.36, "optB88-vdW": -4.55, "RPBE": -2.63}}, "entrance": "PET-MAD pressed the molecule through the layer onto the slab and lifted it off in several ways, and DFT relaxed only the highest point of the lowest one or two, with the height of its centre held and springs that keep its bonds from stretching far, which can raise it. A point whose layer then moved by over 0.8 Å is passed over, so the easiest way in may be lower. It lay 2.0 Å from the slab, and at -1.06 eV against the free molecule in rev-vdW-DF2. So no clear barrier over the gas was seen, but the potential may hide one further in. In rev-vdW-DF2 it takes 1.2 eV/Å to hold it there, so it's on a steep slope, and the top lies elsewhere.", "rates": {"about": "By transition-state theory, at kT/h over the highest in free energy of the top and the two sides, with no tunnelling, diffusion or count of equivalent paths. Where two fragments meet, a constant is per site, and is to be multiplied by both coverages. The adsorbate's atoms vibrate harmonically on a rigid slab, with imaginary modes and those under 50 cm⁻¹ raised to that, which understates the entropy of what is loosely bound. They leave out the layer's own vibrations and the entropy of its arrangements. The products apart have no energy here, so no rise to them is counted.", "°C": [200, 300, 400], "forward": {"rev-vdW-DF2_zero_point_change_to_the_top_eV": 0.01, "rev-vdW-DF2_prefactor_over_the_top_at_300_°C_per_s": "2.2e+12", "log10_rate_constant_per_s": {"rev-vdW-DF2": [13.0, 13.1, 13.0], "r²SCAN+rVV10": [12.9, 12.8, 12.8], "optB88-vdW": [13.0, 13.1, 13.1], "RPBE": [13.0, 13.1, 13.1], "range": [0.1, 0.3, 0.3], "range_without_RPBE": [0.1, 0.3, 0.3]}}, "from_the_gas": {"about": "Of an ideal gas that is trapped at every collision, and then either leaves or takes this step, on 15 sites a nm². It assumes a free way to where the path begins, which may be a ready hole in the layer, so the real chance may be orders of magnitude lower.", "collisions_per_site_and_s_at_10_Pa": [6300.0, 5700.0, 5300.0], "log10_chance_per_collision_if_the_way_in_is_free": {"rev-vdW-DF2": [0.0, 0.0, 0.0], "r²SCAN+rVV10": [0.0, 0.0, 0.0], "optB88-vdW": [0.0, 0.0, 0.0], "RPBE": [0.0, 0.0, 0.0], "range": [0.0, 0.0, 0.0], "range_without_RPBE": [0.0, 0.0, 0.0]}}}, "in_rev-vdW-DF2": {"apart": {"RuO4*": "Ru to 3 Ru; O to 2 Ru (×2); O to 1 Ru (×2)"}, "along_the_path": {"top": {"eV_against_the_top_on_the_structures_mesh": 0.0, "parting_Ru1–O4_Å": 2.46, "bonded": "Ru to 3 Ru; O to 2 Ru (×2); O to 3 Ru"}, "after": {"eV_against_the_top_on_the_structures_mesh": -0.14, "parting_Ru1–O4_Å": 2.99, "bonded": "Ru to 2 Ru; O to 2 Ru (×2); O to 3 Ru"}}, "at_the_top": {"bonds_to_the_slab_Å": {"Ru1–Ru(s)": [2.41, 2.98, 2.99], "O2–Ru(s)": [2.04, 2.13], "O4–Ru(s)": [2.03, 2.03, 2.06], "O5–Ru(s)": [2.04, 2.12]}, "own_bonds_Å": {"Ru1–O2": 1.97, "Ru1–O3": 1.68, "Ru1–O5": 1.98}, "bader_charge_e": -1.84, "bader_charges_e": {"Ru1": 1.33, "O2": -0.85, "O3": -0.59, "O4": -0.89, "O5": -0.85}, "work_function_eV": {"the_layer_alone": 5.29, "with_it": 5.68}, "wavenumbers_cm-1": "22i 97 136 158 209 253 282 334 402 437 440 454 465 484 916", "to_the_nearest_spectators_Å": ["O2–H(l) 3.00", "O5–H(l) 3.00", "O5–H(l) 3.53"], "structure_Å": "Ru1 0.00 0.00 2.14; O2 -1.28 1.42 1.65; O3 1.02 0.59 3.35; O4 -1.98 -1.14 1.22; O5 0.60 -1.82 1.65; Ru(s) -0.60 -2.00 0.01; Ru(s) -2.03 0.48 0.01; Ru(s) 0.74 0.43 -0.11; Ru(s) -0.70 2.68 0.04; Ru(s) -3.41 -1.97 0.00; Ru(s) 1.97 -1.93 0.04; H(l) -0.66 4.29 1.02; H(l) 3.38 -2.71 1.01; H(l) -0.68 -5.05 1.05"}}, "notes": ["On the clean face, the saddle's mode hardly changes the reacting Ru–O distance, so it's mainly another motion, such as a turn, a slide or an approach to the slab.", "Where a top lies below the reactants or the products, the barrier is only the rise to the higher of those."], "doubts": ["Some of these results are doubtful; see the notes after them."], "notes_on_the_results": {"doubts": ["In rev-vdW-DF2 2 of 5 starts of RuO4* didn't stay as they were. The lowest of those became RuO3* + O*, 0.48 eV below the given state, which may be short-lived.", "On PET-MAD 11 of 56 starts of RuO4* broke up, so it may split where it reaches the slab, as most of those starts put it in a ready hole in the layer. Its state is only the lowest that stayed whole.", "In rev-vdW-DF2 3 of 5 starts of RuO4* on the clean face didn't stay as they were. The lowest of those became RuO2* + 2 O*, 0.89 eV below the given state, which may be short-lived.", "On PET-MAD 25 of 64 starts of RuO4* on the clean face broke up, so it may split as it lands. Its state is only the lowest that stayed whole.", "In RuO4* on the clean face one Ru–O bond is 2.38 Å, against another's 1.83, so that ligand has nearly left.", "In RuO4* on the clean face one Ru–O bond is 2.37 Å, against another's 1.83, so that ligand has nearly left.", "Another path has a saddle in rev-vdW-DF2, at +0.52 eV from this top."]}, "run_times": ["a search for a fragment's layers with the learned potential PET-MAD (88 atoms): 776 s on 16 vCPUs (AMD EPYC).", "anneals by molecular dynamics, and relaxations with a learned potential, and not DFT (72 atoms): 95 s on one shared H100.", "relaxations with a learned potential, and not DFT (72 atoms): 1 s on one shared H100.", "rev-vdW-DF2 relaxation of a slab in our DFT code, 4 runs (72 atoms): 27 to 30 s each on 16 vCPUs (AMD EPYC).", "rev-vdW-DF2 single point on a slab in our DFT code, with a search for lower electronic states, 3 runs (72 to 77 atoms): 16 to 262 s each on 16 vCPUs (AMD EPYC).", "a search for a fragment's poses with the learned potential PET-MAD (69 atoms): 310 s on 16 vCPUs (AMD EPYC).", "a search for a step's saddles with the learned potential PET-MAD, 2 runs (69 to 77 atoms): 578 to 649 s each on 16 vCPUs (AMD EPYC).", "a search for a fragment's poses among spectators with the learned potential PET-MAD (77 atoms): 380 s on 16 vCPUs (AMD EPYC).", "rev-vdW-DF2 search for a saddle and its ends in our DFT code, with the learned potential PET-MAD choosing the steps (77 atoms): 1,098 s on 16 vCPUs (AMD EPYC).", "r²SCAN+rVV10 single point on a slab in our DFT code, with a search for lower electronic states, 2 runs (72 to 77 atoms): 83 to 131 s each on 16 vCPUs (AMD EPYC).", "optB88-vdW single point on a slab in our DFT code, with a search for lower electronic states, 2 runs (72 to 77 atoms): 29 to 36 s each on 16 vCPUs (AMD EPYC).", "RPBE single point on a slab in our DFT code, with a search for lower electronic states, 2 runs (72 to 77 atoms): 23 to 33 s each on 16 vCPUs (AMD EPYC).", "rev-vdW-DF2 force constants of an adsorbate by finite differences in our DFT code (77 atoms): 302 s on 16 vCPUs (AMD EPYC)."]}